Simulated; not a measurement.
{"formula": "ScAl(BO3)2", "space_group": "R-3", "property": "infrared spectrum", "method": {"name": "r²SCAN, from the harmonic vibrations at Γ and the Born charges", "program": "dft", "known_error": "In our tests of r²SCAN on 200 measured infrared and Raman lines of 41 crystals, half of the frequencies were within 1.6% and nine in ten within 7%, soft ones worst, but no intensity was compared with a measurement."}, "notes": ["By symmetry, the optical modes are 4Ag + 4Eg, seen in Raman spectra alone; and 5Au + 5Eu, seen in infrared spectra alone.", "Only a few kinds of bond are examined in naming a mode's motion, so it may also stretch others.", "The lines are at their harmonic, transverse frequencies. Stability away from Γ wasn't calculated. Intensities are areas, averaged over directions and for a mole of the formula as it's written. A relative one has the largest as 100, and is null where symmetry forbids the line. Brackets give the direction of the field that is absorbed. Only the main shares of the kinetic energy are given.", "The remaining notes are on the crystal's structure and ground state.", "The gap in r²SCAN is typically 20 to 30% too narrow, by our tests."], "structure": {"cell": {"a": 4.603, "c": 14.594}, "sites": [["Sc", "3a", 0, 0, 0], ["Al", "3b", 0, 0, 0.5], ["B", "6c", 0, 0, 0.2425], ["O", "18f", 0.0226, 0.3097, 0.2443]], "relaxed_in": "r²SCAN", "starting_structure": "a calculated one, made by putting other elements into a structure from the Materials Project or the Crystallography Open Database and relaxing it with the learned potential PET-OMat"}, "values": {"infrared_active_lines": 10, "strongest_line_cm-1": 1240, "its_intensity_km_per_mol": 4899, "total_intensity_km_per_mol": 9930, "highest_polar_longitudinal_frequency_cm-1": 1415, "lines": [{"frequency_cm-1": 227, "symmetry": "Eu (⊥ c)", "relative_intensity": 13, "raman_active": false, "kinetic_energy": "Sc 53%, O 42%"}, {"frequency_cm-1": 275, "symmetry": "Eg", "relative_intensity": null, "raman_active": true, "kinetic_energy": "O 86%", "motion": "shifts BO₃ groups"}, {"frequency_cm-1": 282, "symmetry": "Au (∥ c)", "relative_intensity": 13, "raman_active": false, "kinetic_energy": "O 48%, Sc 45%"}, {"frequency_cm-1": 333, "symmetry": "Eu (⊥ c)", "relative_intensity": 2, "raman_active": false, "kinetic_energy": "O 66%, Sc 21%", "motion": "turns BO₃ groups"}, {"frequency_cm-1": 381, "symmetry": "Ag", "relative_intensity": null, "raman_active": true, "kinetic_energy": "O 81%, B 19%", "motion": "shifts BO₃ groups"}, {"frequency_cm-1": 416, "symmetry": "Eg", "relative_intensity": null, "raman_active": true, "kinetic_energy": "O 97%", "motion": "turns BO₃ groups"}, {"frequency_cm-1": 428, "symmetry": "Au (∥ c)", "relative_intensity": 8, "raman_active": false, "kinetic_energy": "O 73%", "motion": "turns BO₃ groups"}, {"frequency_cm-1": 446, "symmetry": "Eu (⊥ c)", "relative_intensity": 42, "raman_active": false, "kinetic_energy": "Al 70%, O 26%", "motion": "stretches Al–O"}, {"frequency_cm-1": 458, "symmetry": "Au (∥ c)", "relative_intensity": 0, "raman_active": false, "kinetic_energy": "Al 68%, Sc 25%"}, {"frequency_cm-1": 504, "symmetry": "Ag", "relative_intensity": null, "raman_active": true, "kinetic_energy": "O 74%, B 26%", "motion": "turns BO₃ groups"}, {"frequency_cm-1": 666, "symmetry": "Eg", "relative_intensity": null, "raman_active": true, "kinetic_energy": "O 92%", "motion": "bends BO₃ groups"}, {"frequency_cm-1": 679, "symmetry": "Eu (⊥ c)", "relative_intensity": 6, "raman_active": false, "kinetic_energy": "O 90%", "motion": "bends BO₃ groups"}, {"frequency_cm-1": 711, "symmetry": "Au (∥ c)", "relative_intensity": 17, "raman_active": false, "kinetic_energy": "B 76%, O 23%", "motion": "bends BO₃ groups"}, {"frequency_cm-1": 757, "symmetry": "Ag", "relative_intensity": null, "raman_active": true, "kinetic_energy": "B 55%, O 45%", "motion": "bends BO₃ groups"}, {"frequency_cm-1": 944, "symmetry": "Ag", "relative_intensity": null, "raman_active": true, "kinetic_energy": "O 100%", "motion": "stretches B–O symmetrically"}, {"frequency_cm-1": 953, "symmetry": "Au (∥ c)", "relative_intensity": 0, "raman_active": false, "kinetic_energy": "O 99%", "motion": "stretches B–O symmetrically"}, {"frequency_cm-1": 1240, "symmetry": "Eu (⊥ c)", "relative_intensity": 100, "raman_active": false, "kinetic_energy": "B 74%, O 25%", "motion": "stretches B–O antisymmetrically"}, {"frequency_cm-1": 1252, "symmetry": "Eg", "relative_intensity": null, "raman_active": true, "kinetic_energy": "B 76%, O 24%", "motion": "stretches B–O antisymmetrically"}]}, "ground_state": {"method": "r²SCAN", "program": "dft", "energy_above_hull_meV_per_atom": 2, "magnetic_order": "none"}, "notes_on_the_results": {"notes": ["The Born charges, as means over directions and each element's atoms, are 3.90 for Sc, 3.31 for Al, 2.28 for B and −1.96 for O. A line's dipole needn't follow from the mean Born charges, since their principal values run from 1.10 to 2.87 for B and from −2.58 to −1.24 for O."]}, "run_times": {"this_property": ["r²SCAN DFPT Γ-point phonons, permittivity and Born charges with their ground state (10 atoms, 100 k-points, further k-points of its own for the field's response): 27 s on 4 vCPUs (Intel Xeon 6975P-C)."]}}